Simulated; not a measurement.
{"reaction": "ZnMeCl → ZnMe + Cl", "what": "Loss of Cl from chloro(methyl)zinc as a radical, in the gas", "ligands": {"Me": "methyl"}, "about": "Each species is calculated as one uncharged molecule in vacuum, in its lowest form found, whatever its form in a real solid, liquid or vapour. Molecules are chosen to fill series, and some have never been made.", "series": ["Loss of Cl from MMeCl as a radical, in the gas", "Loss of X from ZnMeX as a radical, in the gas", "Loss of Cl from ZnClZ as a radical, in the gas"], "method": {"program": "The DFT code, in Gaussian basis sets, with all electrons and scalar relativity (X2C).", "structures": "Shapes, conformers and spins were searched with the learned potential OrbMol-v2. The lowest few of each spin were then relaxed in PBE0-D3(BJ), which also gave the harmonic vibrations. That used x2c-TZVPPall on C and H, and the energies' basis on other atoms.", "energies": "Single points on those structures, each with a search for lower electronic states, in x2c-TZVPPall (quadruple zeta from K on) with added diffuse functions, and with no counterpoise correction. Open shells are unrestricted, and so is a singlet where that lowers it. Each species has the spin that is lowest in ωB97M-V, which is the main method. ωB97M(2) is a double hybrid.", "CCSD(T)": "On restricted Hartree–Fock orbitals, in x2c-TZVPPall, plus MP2's change on going to x2c-QZVPPall with added diffuse functions. Hf to Hg instead have cc-pwCVTZ-PP and cc-pwCVQZ-PP, with core potentials. The valence is correlated, with any shells just under it, and the rest is frozen. It isn't extrapolated to a complete basis.", "thermal_terms": "An ideal gas at 1 bar, of rigid rotors with PBE0-D3(BJ)'s unscaled harmonic vibrations. The entropy of modes under about 100 cm⁻¹ is damped by Grimme's formula. Only one conformer counts, so entropies and free energies of floppy molecules are rough. All the methods share these terms, and the spin–orbit shift.", "charges_and_bond_orders": "Intrinsic charges and spin populations come from the DFT code's own form of intrinsic atomic orbitals, and bond orders are Wiberg–Mayer indices in similar orbitals.", "spin_orbit_coupling": "Only degenerate radicals' first-order lowering is counted, from their PBE0 orbitals, or for a free atom from the DFT code's built-in PBE atom."}, "check_against_measurements": "On 36 measured main-group bond enthalpies (nearly all to H, halogens or alkyls, and none of them to Ga or In), ωB97M-V is off by a mean of 10 kJ/mol (3.1%), and passes the marks that were set beforehand. Its changes between like molecules are 18% off, and 40 of the 40 clear ones have the right sign. The other methods' mean errors are PBE0-D3(BJ) 4.7% on 39, r²SCAN-D4 5.4% on 39, ωB97M(2) 3.3%, CCSD(T) 3.3% on 38. Cases that the two ωB97M functionals were probably fitted to don't count for those.", "check_of_the_search": "Of 139 random reactions that were searched again, with 2.5 times the effort and other random starts, 0 of 263 species and 2 of 32 saddles came out over 4 kJ/mol lower. The largest fall in a barrier was 41 kJ/mol (13%). The reaction enthalpies moved by a mean of 0.1 kJ/mol (0.04%). That leaves out 1 whose repeat hadn't ended.", "products_less_reactants": {"enthalpy_at_298_K_kJ_per_mol": {"ωB97M-V": 458.8, "PBE0-D3(BJ)": 450.3, "r²SCAN-D4": 455.0, "ωB97M(2)": 457.7, "CCSD(T)": 460.3}, "agreement": "The 5 values agree on its sign. They span 10 kJ/mol, or 2% of ωB97M-V's.", "its_parts_kJ_per_mol": {"ωB97M-V electronic energy": 467.0, "spin–orbit shift": -3.7, "PBE0-D3(BJ) zero-point energy": -7.0, "heating to 298 K": 2.4}, "PBE0-D3(BJ)_entropy_at_298_K_J_per_mol_K": 130, "ωB97M-V_Gibbs_energy_at_1_bar_kJ_per_mol": {"298 K": 420, "500 K": 393, "700 K": 366}, "D3(BJ)_dispersion's_part_of_PBE0's_value_kJ_per_mol": 2.9}, "the_broken_bond_in_PBE0-D3(BJ)": {"ligand": "Cl", "distances_Å": {"Zn–Cl": 2.09}, "bond_order": 0.42, "relaxed_force_constant_N_per_m": 245, "ligand's_intrinsic_charge_e": -0.72, "ligand's_Bader_charge_e": -0.61, "electronic_energy_to_part_the_unrelaxed_fragments_kJ_per_mol": 462, "their_relaxation_afterwards_kJ_per_mol": {"the rest": -5, "the ligand": 0}}, "ceilings_on_the_rate": {"method": "A rough ceiling, as no path was searched: the equilibrium constant, times the rate at which the two products would rejoin if every collision of hard spheres 5 Å across did so, and at most kT/h. A barrier to rejoining, a change of spin or the need to line up makes the real rate lower, perhaps by powers of ten. It's the forward rate alone, in the high-pressure limit, so a small molecule at a reactor's pressure can be far slower, and a surface far faster. The rates aren't checked against measurements, and an error of 10 kJ/mol changes one 8-fold at 300 °C. The methods share their entropies, whose error can be tenfold too, and isn't in the spread.", "200 °C": {"log10_of_the_rate_per_s": {"ωB97M-V": -33.9, "PBE0-D3(BJ)": -33.0, "r²SCAN-D4": -33.5, "ωB97M(2)": -33.8, "CCSD(T)": -34.1}, "spread_across_methods_in_powers_of_ten": 1.1, "in_ωB97M-V": {"set_by": "the products' parting", "ΔH_kJ_per_mol": 459, "log10_of_the_prefactor_of_exp(−ΔH/RT)_per_s": 16.8}}, "300 °C": {"log10_of_the_rate_per_s": {"ωB97M-V": -25.1, "PBE0-D3(BJ)": -24.3, "r²SCAN-D4": -24.7, "ωB97M(2)": -25.0, "CCSD(T)": -25.2}, "spread_across_methods_in_powers_of_ten": 0.9, "in_ωB97M-V": {"set_by": "the products' parting", "ΔH_kJ_per_mol": 459, "log10_of_the_prefactor_of_exp(−ΔH/RT)_per_s": 16.8}}, "400 °C": {"log10_of_the_rate_per_s": {"ωB97M-V": -18.9, "PBE0-D3(BJ)": -18.2, "r²SCAN-D4": -18.6, "ωB97M(2)": -18.8, "CCSD(T)": -19.0}, "spread_across_methods_in_powers_of_ten": 0.8, "in_ωB97M-V": {"set_by": "the products' parting", "ΔH_kJ_per_mol": 459, "log10_of_the_prefactor_of_exp(−ΔH/RT)_per_s": 16.8}}}, "species": [{"species": "ZnMeCl", "name": "chloro(methyl)zinc", "formula": "CH3ClZn", "spin": "singlet", "starts_relaxed": {"by the learned potential": 24, "by DFT, until clearly higher": 3}, "in_PBE0-D3(BJ)": {"bonds_to_the_centre": [{"ligand": "Me", "count": 1, "distances_Å": {"Zn–C": 1.91}, "bond_order": 0.66, "relaxed_force_constant_N_per_m": 242, "ligand's_intrinsic_charge_e": -0.51}, {"ligand": "Cl", "count": 1, "distances_Å": {"Zn–Cl": 2.09}, "bond_order": 0.42, "relaxed_force_constant_N_per_m": 245, "ligand's_intrinsic_charge_e": -0.72}], "angles_degrees": {"C–Zn–Cl": [180]}, "centre's_charge_e": {"intrinsic": 1.23, "Bader": 0.93}, "dipole_moment_D": 2.52, "highest_filled_level_eV": -8.65, "orbital_gap_eV": 7.9, "zero_point_energy_kJ_per_mol": 96.6, "entropy_at_298_K_J_per_mol_K": 289, "strongest_harmonic_infrared_bands_[cm⁻¹,km/mol]": [[123, 10], [399, 29], [607, 31], [718, 60], [3148, 9]], "atoms_Å": "Zn 0.000 0.000 0.000; C -0.455 1.042 -1.534; H -1.507 1.327 -1.501; H -0.279 0.470 -2.446; H 0.150 1.949 -1.572; Cl 0.498 -1.141 1.679"}}, {"species": "ZnMe", "name": "methylzinc", "formula": "CH3Zn", "spin": "doublet", "⟨S²⟩_in_ωB97M-V": 0.756, "starts_relaxed": {"by the learned potential": 16, "by DFT, until clearly higher": 3}, "in_PBE0-D3(BJ)": {"bonds_to_the_centre": [{"ligand": "Me", "count": 1, "distances_Å": {"Zn–C": 2.005}, "bond_order": 0.64, "relaxed_force_constant_N_per_m": 138, "ligand's_intrinsic_charge_e": -0.57}], "centre's_charge_e": {"intrinsic": 0.57, "Bader": 0.32}, "centre's_intrinsic_spin_population": 0.57, "dipole_moment_D": 0.25, "highest_filled_level_eV": -5.12, "orbital_gap_eV": 2.98, "zero_point_energy_kJ_per_mol": 89.6, "entropy_at_298_K_J_per_mol_K": 254, "strongest_harmonic_infrared_bands_[cm⁻¹,km/mol]": [[452, 9], [1099, 5], [1432, 8], [3048, 14], [3156, 14]], "atoms_Å": "Zn 0.000 0.000 0.000; C -0.576 1.167 -1.526; H -1.552 1.592 -1.293; H -0.636 0.559 -2.429; H 0.159 1.962 -1.656"}}, {"species": "Cl", "name": "chlorine atom", "formula": "Cl", "smiles": "[Cl]", "spin": "doublet", "⟨S²⟩_in_ωB97M-V": 0.752}], "run_times": ["search over shapes, conformers and spins, with the learned potential OrbMol-v2, 2 runs (5 to 6 atoms): 18 to 21 s each on 4 vCPUs (AMD EPYC).", "PBE0-D3(BJ) relaxations and vibrations, in the DFT code, 3 runs (1 to 6 atoms): 5 to 101 s each on 4 vCPUs (AMD EPYC, Intel Xeon).", "single points in four functionals, with PBE0's charges and bond orders, in the DFT code, 3 runs (1 to 6 atoms): 7 to 45 s each on 4 vCPUs (AMD EPYC, Intel Xeon).", "CCSD(T) in a triple-zeta basis, and MP2 in a quadruple-zeta one, in the DFT code (6 atoms): 20 s on 8 vCPUs (AMD EPYC).", "CCSD(T) in a triple-zeta basis, and MP2 in a quadruple-zeta one, in the DFT code, 2 runs (1 to 5 atoms): 4 to 20 s each on 4 vCPUs (AMD EPYC).", "PBE0-D3(BJ) single points of the two unrelaxed fragments, in the DFT code (5 atoms): 5 s on 4 vCPUs (AMD EPYC)."]}